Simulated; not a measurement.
{"material": "amorphous Si₅₄B₄₆ at 2.244 g/cm³", "family": "covalent amorphous films", "design": {"base": "B", "second": "Si", "second_percent": 54, "third": null, "third_percent": 0, "fourth": null, "fourth_percent": 0, "packing": 95}, "nominal_atomic_percent": {"B": 46.0, "Si": 54.0}, "method": "One cell of this glass, which learned potentials quenched from the melt and DFT then relaxed. One cell's values scatter about the glass's. Springs hindered gas molecules from forming while it was hot, and where there is Si they also hinder any O from bonding to C or H. The density is an input. So fast a quench leaves far more dangling bonds than a real film has, and the composition may really crystallise or unmix. VASP then calculated the cells in r²SCAN+rVV10 at one k-point, without spin. A cell counts as relaxed if no force is over 0.15 eV/Å. A learned potential proposes how the ions follow a strain or a field, and directions in which it slides are pinned. That can leave one cell's modulus a fifth too high. The moduli are Voigt's averages, an upper bound. Neighbours are counted within 0.4 Å of the sum of their covalent radii but not across four-membered rings, and their means are over the atoms other than hydrogen. The mean bond length averages each kind of bond's median, and leaves out bonds to hydrogen. The formation energy is from the elements' crystals and molecules, whose runs had their own cutoff and k-meshes, with no correction. The electrons' responses are plain r²SCAN's. The spectrum is of independent electrons on a finer mesh, with the empty bands raised by HSE06's shift. The index is at 633 nm, from ε∞ in a finite field, with that spectrum's dispersion. A defect's absorption can pull a cell's index below √ε∞.", "check_against_measurements": {"summary": "Against measurements on deposited films, at their measured densities, this method's mean error, and its root-mean-square error in a change, were: Young's modulus 15% high and 31% (9 cases, and 4 with no value); index 31% high and 76% (10 cases, and 7 with no value); dielectric constant κ 4% low and 23% (13 cases, and 1 with no value). Over amorphous materials of all sorts, they were 1% high and 2% for 50 bond lengths, and 1% high and 13% for 53 coordination numbers. The index did no better than predicting no change. No formation energy or thermal conductivity was compared.", "properties": {"Young's modulus": {"bar": "missed, with an error in a change of 31%, against a bar of 22% and 143% for predicting no change", "least_change_taken_as_resolved": "37%"}, "dielectric constant κ": {"bar": "missed, with an error in a change of 23%, against a bar of 15% and 40% for predicting no change", "least_change_taken_as_resolved": "27%"}, "mean bond length": {"bar": "missed, with an error in a change of 2.7% among films, against a bar of 2% and 22% for predicting no change", "least_change_taken_as_resolved": "4%"}, "mean coordination number": {"bar": "missed, with an error in a change of 13% (15% among films), against a bar of 10% and 69% for predicting no change", "least_change_taken_as_resolved": "17%"}}, "failed": {"refractive index": "an error in a change of 76%, against a bar of 3.5% and 18% for predicting no change"}}, "atoms_in_the_cell": {"B": 46, "Si": 54}, "density_g_per_cm3": 2.244, "youngs_modulus_gpa": 149.651, "mean_coordination": 4.78, "mean_bond_length_angstrom": 2.08, "formation_energy_ev_per_atom": 0.316, "pressure_gpa": -4.809, "bulk_modulus_gpa": 87.07, "shear_modulus_gpa": 61.659, "hse06_gap_between_levels_at_gamma_ev": 0.585, "failures": ["It gave no response to a field. Its ε∞ was very uneven or far too large, as a level in the gap can make it, and is left out."], "structure_from_the_learned_potential": {"cubic_cell_side_angstrom": 11.422, "positions_angstrom": {"B": [[0.239, 0.529, 4.051], [10.157, 5.249, 9.289], [2.036, 1.538, 1.324], [7.534, 9.418, 9.26], [5.984, 8.957, 9.652], [5.099, 3.531, 4.084], [10.904, 0.904, 0.267], [7.903, 11.196, 0.656], [9.001, 0.404, 8.569], [8.29, 0.293, 4.117], [10.657, 3.453, 8.61], [4.734, 5.255, 4.022], [1.858, 3.297, 1.502], [7.276, 8.529, 10.799], [7.028, 1.069, 11.1], [3.475, 4.196, 4.231], [10.335, 2.135, 1.562], [1.275, 0.924, 11.256], [3.272, 4.383, 7.142], [6.361, 1.532, 9.537], [2.306, 1.779, 9.802], [3.097, 1.213, 11.343], [5.656, 9.324, 0.076], [7.167, 1.814, 6.61], [7.236, 9.602, 0.832], [2.763, 4.034, 0.216], [6.313, 10.048, 8.099], [6.364, 4.726, 4.384], [11.404, 5.004, 8.082], [9.181, 10.071, 9.309], [0.974, 3.893, 0.054], [10.27, 6.585, 8.102], [8.757, 2.552, 6.266], [6.135, 10.99, 0.702], [4.131, 3.009, 7.409], [8.178, 1.421, 5.234], [3.441, 2.584, 1.027], [8.069, 10.432, 7.938], [2.129, 3.656, 10.074], [3.534, 2.777, 10.636], [9.016, 5.074, 10.695], [8.034, 1.576, 9.559], [0.512, 10.827, 0.658], [0.489, 2.334, 0.768], [8.702, 9.718, 11.178], [7.278, 0.838, 8.067]], "Si": [[5.045, 2.429, 2.363], [5.58, 9.38, 6.154], [7.598, 8.764, 2.645], [0.303, 0.547, 5.986], [0.327, 7.201, 1.027], [9.324, 9.471, 6.595], [7.113, 5.644, 6.046], [2.434, 7.59, 0.076], [0.756, 6.271, 3.271], [3.361, 10.171, 3.009], [9.965, 10.693, 4.58], [4.216, 8.506, 1.464], [4.298, 10.978, 10.917], [3.557, 5.798, 5.716], [9.265, 0.333, 10.656], [3.215, 9.48, 5.321], [7.536, 6.437, 11.127], [1.417, 11.398, 2.464], [0.4, 2.547, 10.022], [8.289, 4.839, 3.24], [4.836, 6.374, 2.37], [3.898, 5.652, 0.37], [3.224, 1.266, 8.012], [11.208, 2.411, 3.475], [9.066, 3.752, 1.093], [1.45, 9.317, 8.643], [2.098, 10.849, 6.919], [8.713, 3.549, 9.368], [2.629, 7.298, 9.112], [2.038, 9.939, 10.868], [9.964, 6.501, 4.122], [9.871, 8.811, 3.144], [7.111, 6.553, 2.034], [10.515, 9.286, 0.853], [5.114, 0.105, 8.819], [4.968, 7.346, 8.901], [10.991, 5.338, 11.274], [5.374, 7.049, 6.623], [6.718, 10.369, 4.166], [5.501, 2.75, 5.976], [7.56, 3.774, 7.331], [10.197, 1.767, 7.441], [1.823, 7.295, 5.238], [9.522, 3.452, 4.723], [5.587, 5.443, 10.153], [5.302, 0.056, 2.567], [7.067, 2.451, 1.168], [8.622, 0.956, 2.213], [1.967, 5.021, 8.561], [10.581, 8.682, 8.462], [11.382, 6.128, 6.338], [1.62, 4.025, 3.354], [9.064, 7.063, 6.411], [5.075, 3.128, 9.331]]}}, "structure_relaxed_by_dft": {"cubic_cell_side_angstrom": 11.422, "positions_angstrom": {"B": [[0.301, 0.564, 4.06], [10.162, 5.176, 9.188], [2.067, 1.537, 1.38], [7.47, 9.414, 9.163], [5.967, 8.937, 9.645], [4.85, 3.488, 4.134], [10.963, 0.898, 0.229], [7.942, 11.201, 0.692], [8.987, 0.397, 8.583], [8.255, 0.282, 4.124], [10.677, 3.411, 8.577], [4.516, 5.233, 3.988], [1.859, 3.297, 1.544], [7.367, 8.541, 10.736], [7.069, 1.106, 11.165], [3.276, 4.138, 4.306], [10.341, 2.078, 1.486], [1.337, 0.901, 11.291], [3.264, 4.432, 7.116], [6.334, 1.543, 9.595], [2.33, 1.75, 9.846], [3.134, 1.216, 11.397], [5.689, 9.346, 0.023], [7.12, 1.835, 6.682], [7.278, 9.598, 0.817], [2.762, 4.047, 0.258], [6.254, 10.114, 8.038], [5.932, 4.68, 4.735], [0.036, 5.031, 8.014], [9.124, 10.017, 9.334], [0.987, 3.874, 0.068], [10.268, 6.57, 8.066], [8.73, 2.518, 6.244], [6.183, 11.027, 0.68], [4.097, 3.048, 7.48], [7.982, 1.376, 5.277], [3.45, 2.603, 1.065], [8.039, 10.463, 7.91], [2.139, 3.653, 10.102], [3.549, 2.785, 10.676], [9.067, 5.09, 10.644], [8.01, 1.558, 9.605], [0.563, 10.822, 0.647], [0.528, 2.313, 0.808], [8.773, 9.738, 11.248], [7.184, 0.802, 8.113]], "Si": [[5.058, 2.428, 2.394], [5.569, 9.388, 6.116], [7.586, 8.71, 2.618], [0.349, 0.536, 6.002], [0.374, 7.223, 1.002], [9.327, 9.5, 6.589], [7.121, 5.633, 6.029], [2.486, 7.592, 0.066], [0.841, 6.346, 3.248], [3.396, 10.142, 2.962], [9.971, 10.744, 4.609], [4.286, 8.448, 1.442], [4.255, 10.968, 10.918], [3.518, 5.837, 5.697], [9.303, 0.326, 10.639], [3.24, 9.515, 5.313], [7.582, 6.443, 11.112], [1.453, 11.364, 2.492], [0.419, 2.518, 10.02], [8.714, 4.976, 3.026], [4.902, 6.326, 2.362], [3.939, 5.65, 0.38], [3.213, 1.276, 8.034], [11.085, 2.352, 3.427], [9.219, 3.77, 1.0], [1.403, 9.296, 8.63], [2.105, 10.839, 6.942], [8.752, 3.512, 9.361], [2.638, 7.315, 9.138], [2.034, 9.924, 10.824], [10.112, 6.63, 4.119], [9.854, 8.886, 3.153], [7.178, 6.46, 2.059], [10.57, 9.291, 0.879], [5.077, 0.136, 8.848], [4.97, 7.336, 8.887], [11.007, 5.323, 11.318], [5.374, 7.06, 6.624], [6.697, 10.339, 4.104], [5.461, 2.823, 6.064], [7.644, 3.788, 7.332], [10.199, 1.725, 7.393], [1.855, 7.422, 5.21], [9.135, 3.095, 4.41], [5.608, 5.458, 10.157], [5.316, 0.065, 2.538], [7.126, 2.521, 1.24], [8.658, 0.996, 2.214], [1.996, 5.031, 8.586], [10.536, 8.668, 8.467], [0.013, 6.249, 6.348], [1.469, 4.03, 3.388], [9.077, 7.074, 6.361], [5.082, 3.155, 9.389]]}}, "run_times": ["melt and quenches on learned NEPs in LAMMPS, and an anneal on PET-MAD-S 1.6, 6 runs (100 atoms): 3,586 to 6,724 s each on 4 vCPUs (AMD EPYC).", "r²SCAN+rVV10 relaxation in VASP, 6 runs (100 atoms): 343 to 515 s each on 16 vCPUs (AMD EPYC).", "r²SCAN response to a field in VASP (100 atoms): 921 s on 16 vCPUs (Intel Xeon).", "r²SCAN+rVV10 force constants in VASP (100 atoms): 407 s on 16 vCPUs (AMD EPYC).", "r²SCAN+rVV10 elastic constants in VASP, 6 runs (100 atoms): 616 to 1,204 s each on 16 vCPUs (AMD EPYC).", "HSE06 levels in VASP, 4 runs (100 atoms): 63 to 95 s each on 16 vCPUs (AMD EPYC, Intel Xeon).", "r²SCAN optical spectrum in VASP, 4 runs (100 atoms): 217 to 325 s each on 16 vCPUs (AMD EPYC, Intel Xeon).", "r²SCAN response to a field in VASP, with no result, 3 runs: 38 to 53 s each on 16 vCPUs (AMD EPYC, Intel Xeon)."]}